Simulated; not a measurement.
{"formula": "SrPt2CuAl", "space_group": "I-4m2", "property": "orbital make-up of the electronic states", "method": {"name": "r²SCAN, with Löwdin's projections of the states", "program": "our DFT code", "known_error": "In our tests on 61 crystals, our DFT code and VASP agreed within 0.05 eV on a centre and 1 point on a share nine times in ten, but another choice of orbitals often changes a share by 10 to 60% of itself, and typically moves a centre by 0.1 eV, or by 0.3 for an early metal's d and 0.7 for a metal's p."}, "notes": ["Our DFT code projects the states on free atoms' orbitals, made orthogonal by Löwdin's method, and our own script averages over energy, so counts and shares are approximate.", "A shell's centre is the mean energy of the middle 80% of its filled states, over all its element's atoms, and its marks are the means around their 10% and 90% points. Its count includes its share of the bonds, so a formally empty shell has one too.", "Energies are from the Fermi level, and states are counted down to −12 eV, or −17 for Al 3p. A shell may have gaps between its marks, so its centre is a mean and needn't be a level. Weight in a distant band can pull a mark far out, and the centre too.", "Densities of states are of both spins, and are converged to about 5%, except beside narrow peaks and in dips. Those at the Fermi level are averaged over about 0.1 eV, so beside a steep edge they take in its tail.", "The rest of the states lies in shells that aren't named, such as most elements' outer s, or in no orbital, as between the atoms. Most metals' empty p shells aren't projected on, so their neighbours' counts and shares take in part of that weight.", "The empty d shell of Sr is projected on for the shares, and not for the counts.", "The d shell of Sr is wide enough to take in part of the neighbours' states, so its weight at the Fermi level can be too high.", "These states are calculated without spin–orbit coupling, which would split Pt 5d."], "structure": {"cell": {"a": 4.135, "c": 11.219}, "sites": [["Sr", "2a", 0, 0, 0], ["Pt", "4e", 0, 0, 0.3805], ["Cu", "2c", 0, 0.5, 0.25], ["Al", "2d", 0, 0.5, 0.75]], "relaxed_in": "r²SCAN", "starting_structure": "a calculated one from the Alexandria database"}, "values": {"filled_shells": {"Pt 5d": {"electrons_per_atom": 9.3, "centre_eV": -3.4, "lower_mark_eV": -4.7, "upper_mark_eV": -1.5}, "Cu 3d": {"electrons_per_atom": 9.8, "centre_eV": -2.55, "lower_mark_eV": -4.1, "upper_mark_eV": -1.3}, "Al 3p": {"electrons_per_atom": 2.2, "centre_eV": -3.77, "lower_mark_eV": -6.0, "upper_mark_eV": -0.5}}, "states_at_the_fermi_level_per_eV_per_atom": 0.42, "mean_states_per_eV_per_atom_in_ranges_from_the_fermi_level": {"−1.5 to 0 eV": 0.68, "−0.3 to 0 eV": 0.42, "0 to 0.3 eV": 0.41, "0 to 1.5 eV": 0.41}, "shares_at_the_fermi_level_percent": {"Pt 5d": 26, "Al 3p": 25, "Sr 4d": 16, "Cu 3d": 8, "the rest": 25}, "states_at_the_fermi_level_per_eV_per_atom_of_its_element": {"Sr 4d": 0.35, "Pt 5d": 0.28, "Cu 3d": 0.16, "Al 3p": 0.52}}, "ground_state": {"method": "r²SCAN", "program": "our DFT code", "energy_above_hull_meV_per_atom": 94, "magnetic_order": "none"}, "notes_on_the_results": {"notes": ["Within 1.5 eV of the Fermi level the density of states, per eV and atom and averaged over about 0.1 eV, is highest (1.53) at the lower end of that range. Within 1.5 eV of the Fermi level it is lowest (0.32) at −0.55 eV."]}, "run_times": {"this_property": ["Our DFT code, r²SCAN single point with density of states, 2 runs (5 atoms, 9×9×9 k-mesh, 17×17×17 k-mesh for the density of states): 53 to 60 s each on 4 vCPUs (AMD EPYC).", "Of these, the runs added for the analysis of the shells (methods run: r²SCAN) used 3.5 vCPU-minutes.", "Of these, the runs added for the analysis of the Fermi level (methods run: r²SCAN) used 4.0 vCPU-minutes.", "A calculation may also rest on runs that weren't added for it."]}}